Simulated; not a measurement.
{"formula": "C16H15BrN2O", "space_group": "P-1", "property": "spin–orbit splittings at the band edges", "method": {"name": "r²SCAN with spin–orbit coupling", "program": "dft", "known_error": "In our tests on 11 semiconductors with no atom heavier than tellurium, r²SCAN's split-off energies were typically 5% under the measured ones (in Carrier and Wei, arXiv:cond-mat/0403409), while its gaps are usually too narrow, and its spin splittings have had only one test against measurement (Sakano et al., arXiv:1205.3005)."}, "notes": ["The bands, and so the gap, were made self-consistent with spin–orbit coupling, with no atom moved.", "The crystal has an inversion, which with time reversal keeps every level twofold, so no band's spins are split.", "Coordinates of k are in the reciprocal axes of the conventional cell.", "The remaining notes are on the crystal's structure and ground state.", "In a crystal of molecules, the gap in r²SCAN+rVV10 was typically 35 to 45% narrower than by G₀W₀ in our tests."], "values": {"r²SCAN_gap_without_the_coupling_eV": 2.86, "r²SCAN_gap_with_the_coupling_eV": 2.86, "valence_top_at": "zone-boundary point k = (0.5, 0.5, 0)", "conduction_bottom_at": "near k = (0.04, −0.25, 0.33)", "valence_spin_splitting_meV": 0, "valence_spin_splitting_coefficient_α_eV_Å": 0, "conduction_spin_splitting_meV": 0, "conduction_spin_splitting_coefficient_α_eV_Å": 0}, "structure": {"cell": {"a": 6.8, "b": 9.729, "c": 11.408, "alpha": 66.68, "beta": 89.29, "gamma": 87.15}, "sites": [["C", "2i", -0.0104, 0.0478, 0.2992], ["C", "2i", 0.017, 0.2882, 0.4577], ["C", "2i", 0.0284, 0.1039, 0.6714], ["C", "2i", 0.0191, 0.4776, 0.2349], ["C", "2i", 0.0562, 0.8308, 0.2502], ["C", "2i", 0.0941, 0.1345, 0.1919], ["C", "2i", 0.1145, 0.551, 0.1208], ["C", "2i", 0.1231, 0.379, 0.3425], ["C", "2i", 0.1593, 0.9163, 0.142], ["C", "2i", 0.1783, 0.0669, 0.1155], ["C", "2i", 0.3174, 0.5234, 0.114], ["C", "2i", 0.3279, 0.3528, 0.336], ["C", "2i", 0.3444, 0.2143, 0.567], ["C", "2i", 0.373, 0.3393, 0.6138], ["C", "2i", 0.4236, 0.426, 0.2191], ["C", "2i", 0.4492, 0.0692, 0.6553], ["H", "2i", 0.0444, 0.7121, 0.2744], ["H", "2i", 0.0333, 0.6278, 0.0379], ["H", "2i", 0.0762, 0.9022, 0.639], ["H", "2i", 0.1383, 0.5057, 0.7567], ["H", "2i", 0.1127, 0.2519, 0.17], ["H", "2i", 0.2256, 0.8655, 0.081], ["H", "2i", 0.3041, 0.4457, 0.5489], ["H", "2i", 0.3085, 0.3101, 0.7081], ["H", "2i", 0.4047, 0.0387, 0.7542], ["H", "2i", 0.3931, 0.5799, 0.0248], ["H", "2i", 0.4224, 0.978, 0.6257], ["H", "2i", 0.3932, 0.9133, 0.351], ["H", "2i", 0.4195, 0.5962, 0.7869], ["H", "2i", 0.4248, 0.7446, 0.5613], ["H", "2i", 0.5303, 0.3529, 0.6211], ["O", "2i", 0.1652, 0.7111, 0.5385], ["N", "2i", 0.1298, 0.1938, 0.5583], ["N", "2i", 0.4258, 0.2518, 0.4399], ["Br", "2i", 0.3329, 0.1836, 0.9745]], "relaxed_in": "r²SCAN+rVV10", "starting_structure": "a measured one from the Crystallography Open Database"}, "ground_state": {"method": "r²SCAN+rVV10", "program": "dft", "energy_above_hull_meV_per_atom": 202, "magnetic_order": "none"}, "notes_on_the_results": {"notes": ["Without the coupling, neither edge is a threefold level that lies clear of the other bands, so no split-off energy is given."]}, "run_times": {"this_property": ["r²SCAN single point, 2 runs (70 atoms): 11 s (18 k-points) and 29 s (60 k-points) on 16 vCPUs (Intel Xeon).", "r²SCAN single point with band energies, 3 runs (70 atoms, 18 k-points): from 32 s (bands at 30 k-points) to 34 s (bands at 67 k-points) on 16 vCPUs (Intel Xeon), summing to 99 s.", "r²SCAN+SOC single point with band energies (70 atoms, 18 k-points, with a search for the band edges over many further k-points): 56 s on 16 vCPUs (Intel Xeon).", "Together these used 52 vCPU-minutes."]}}